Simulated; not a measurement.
{"formula": "InGeSe3", "space_group": "P-31m", "property": "vacancy", "of": {"defect": "Se vacancy", "charge": 0}, "method": {"name": "r²SCAN+rVV10 supercell, relaxed in a fixed cell", "program": "dft", "known_error": "In 25 pure metals the vacancy's energy was 0.3 eV from the measured one on average and up to 1.1 eV off, and five vacancies other than O's in compounds with a gap were 0.2 to 1.1 eV too low; no alloy or metallic compound was checked, and of magnetic compounds only two oxides, whose O vacancies were 0.3 and 0.9 eV too high."}, "notes": ["It is in a supercell of 60 atoms that repeats every 11.4 Å.", "In the compound the chemical potential of Se is at most its element's, and wherever it is lower, the vacancy costs less by as much.", "Only the neutral defect was calculated, though in a crystal with a gap a charged one may cost less."], "caution": "The crystal's structure or ground state is in some doubt; see the notes after the results.", "structure": {"cell": {"a": 6.6, "c": 6.79}, "sites": [["In", "2c", "1/3", "2/3", 0], ["Ge", "2e", 0, 0, 0.174], ["Se", "6k", 0.3459, 0, 0.2621]], "relaxed_in": "r²SCAN+rVV10", "starting_structure": "a calculated one, made by putting other elements into a structure from the Materials Project or the Crystallography Open Database and relaxing it with the learned potential PET-OMat"}, "values": {"formation_energy_with_its_atom_put_in_its_element_eV": 1.57, "the_same_with_no_atom_moved_eV": 2.41, "element_as": "trigonal Se (space group P3_121)", "change_of_net_moment_muB": 0.0}, "ground_state": {"method": "r²SCAN+rVV10", "program": "dft", "energy_above_hull_meV_per_atom": 0, "magnetic_order": "none"}, "notes_on_the_results": {"notes": ["Relaxing moves the nearest atoms: 1 Ge by 0.42 Å inwards; 2 In by 0.34 Å outwards.", "The crystal's gap in r²SCAN+rVV10 is 1.03 eV, and the vacancy leaves no level deep in it, and no free electrons or holes. Its filled levels lie in the valence band or near it, so any electrons that it frees lie that low, which doesn't rule out a deep donor.", "A learned potential (PET-OMat) gave DFT its first guess, and found no other low minimum by pushing the atoms around this vacancy. From the undistorted crystal, DFT reached the same energy.", "The remaining notes are on the crystal's structure and ground state.", "At its size, the gap in r²SCAN+rVV10 is typically 20 to 40% too narrow, by our tests, and can be under half the real one."]}, "run_times": {"this_property": ["The learned potential PET-OMat, relaxations of a supercell with a vacancy (59 atoms, 1 defect position): 67 s on 16 vCPUs (AMD EPYC).", "r²SCAN+rVV10 relaxation in a fixed cell (59 atoms, 9 k-points, 8 steps): 42 s on 16 vCPUs (AMD EPYC 9R45).", "r²SCAN+rVV10 relaxation in a fixed cell, 2 runs (9 k-points): 6 s (60 atoms, 6 steps) and 7 s (59 atoms, 8 steps) on one H100 GPU.", "r²SCAN+rVV10 single point, 6 runs: from 14 s (10 atoms, 108 k-points) to 3.6 min (59 atoms, 9 k-points, spin-polarised) on 4 vCPUs, summing to 12 min.", "r²SCAN+rVV10 single point, 2 runs (59 atoms): 5 s (18 k-points) and 5 s (9 k-points, spin-polarised) on one H100 GPU.", "Together these used 79 vCPU-minutes and 22 s of an H100.", "Its runs, timed or not, include those on the perfect crystal, but not any shared ones behind its element's energy."]}}